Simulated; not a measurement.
{"material": "amorphous Zr₅₄La₂₆Al₂₀ oxide", "family": "optical oxide films and glasses", "design": {"base": "Zr", "second": "Al", "second_percent": 20, "third": "La", "third_percent": 26, "fourth": null, "fourth_percent": 0}, "nominal_atomic_percent": {"Al": 7.22, "La": 9.39, "O": 63.9, "Zr": 19.49}, "method": "One cell of this glass, which learned potentials quenched from the melt and DFT then relaxed. One cell's values scatter about the glass's. Springs kept the hot anions from pairing. So fast a quench leaves more disorder than a real glass has, and the composition may really crystallise or unmix. VASP then calculated the cells in r²SCAN+rVV10 at one k-point, without spin. A cell counts as relaxed if no force is over 0.15 eV/Å. A learned potential proposes how the ions follow a strain or a field, and directions in which it slides are pinned. That can leave one cell's modulus a fifth too high. The moduli are Voigt's averages, an upper bound. Neighbours are counted within 1.32 times the cation's usual distance to its three nearest anions, and their means are over the cations. The mean bond length averages each kind of bond's median. The formation energy is from the elements' crystals and molecules, whose runs had their own cutoff and k-meshes, with no correction. The electrons' responses are plain r²SCAN's. The spectrum is of independent electrons on a finer mesh, with the empty bands raised by HSE06's shift. Tauc's line is fitted where α is 30,000 to 200,000 per cm, and no gap is given where it ends well below the cells' lowest transitions. The index is at 633 nm, from ε∞ in a finite field, with that spectrum's dispersion.", "check_against_measurements": {"summary": "Against measurements on dense films and bulk glasses of oxides and oxynitrides, this method's mean error, and its root-mean-square error in a change, were: density 1% low and 5% (45 cases); Young's modulus 18% low and 21% (29 cases); index 1% high and 3% (34 cases); dielectric constant κ 3% low and 37% (76 cases); Tauc gap 13% low and 23% (31 cases, and 1 with no value). Over amorphous materials of all sorts, they were 1% high and 2% for 50 bond lengths, and 1% high and 13% for 53 coordination numbers. No formation energy or thermal conductivity was compared.", "properties": {"density": {"bar": "met", "least_change_taken_as_resolved": "12%"}, "Young's modulus": {"bar": "missed, with an error in a change of 21% (23% among films), against a bar of 11% and 64% for predicting no change", "least_change_taken_as_resolved": "26%"}, "refractive index": {"bar": "missed, with an error in a change of 4.1% among films, against a bar of 3.5% and 19% for predicting no change", "least_change_taken_as_resolved": "7%"}, "dielectric constant κ": {"bar": "missed, with an error in a change of 37% (45% among films), against a bar of 15% and 90% for predicting no change", "least_change_taken_as_resolved": "57%"}, "Tauc gap": {"bar": "missed, with an error in a change of 23%, against a bar of 9% and 39% for predicting no change", "least_change_taken_as_resolved": "26%"}, "mean bond length": {"bar": "missed, with an error in a change of 2.7% among films, against a bar of 2% and 22% for predicting no change", "least_change_taken_as_resolved": "4%"}, "mean coordination number": {"bar": "missed, with an error in a change of 13% (15% among films), against a bar of 10% and 69% for predicting no change", "least_change_taken_as_resolved": "17%"}}}, "known_limit": "In the comparison with measurements, five of nine films with much La or Zr had a calculated κ of 1.6 to 1.8 times the measured one, though two of LaLuO₃ had a third too little. So a rise in κ that comes from adding either may not be real.", "atoms_in_the_cell": {"Al": 7, "La": 9, "O": 62, "Zr": 19}, "density_g_per_cm3": 5.548, "youngs_modulus_gpa": 116.677, "mean_coordination": 6.457, "mean_bond_length_angstrom": 2.211, "formation_energy_ev_per_atom": -3.632, "static_dielectric_constant": 22.091, "refractive_index": 2.097, "tauc_gap_ev": 5.231, "bulk_modulus_gpa": 102.661, "shear_modulus_gpa": 44.513, "electronic_dielectric_constant": 4.265, "hse06_gap_between_levels_at_gamma_ev": 5.058, "failures": [], "structure_from_the_learned_potential": {"cubic_cell_side_angstrom": 10.788, "positions_angstrom": {"Al": [[1.335, 2.78, 1.873], [0.091, 10.626, 9.217], [7.788, 6.056, 8.041], [5.717, 6.553, 6.3], [1.651, 8.711, 8.818], [6.653, 3.857, 5.991], [3.181, 6.433, 9.711]], "La": [[8.088, 2.655, 3.277], [4.042, 2.329, 3.975], [6.579, 0.53, 9.942], [4.418, 9.303, 4.231], [10.225, 5.303, 1.662], [8.22, 7.767, 0.04], [4.266, 3.886, 0.388], [8.454, 9.181, 7.452], [8.117, 9.358, 3.642]], "O": [[1.914, 4.91, 7.026], [1.768, 6.982, 8.839], [10.705, 3.551, 7.182], [4.209, 7.86, 9.658], [6.603, 9.789, 5.629], [2.89, 9.613, 7.95], [9.253, 7.146, 8.616], [4.921, 4.362, 2.578], [9.313, 9.454, 1.452], [1.522, 2.389, 3.59], [6.557, 6.948, 4.763], [5.135, 0.182, 7.985], [9.218, 2.634, 9.092], [6.234, 1.433, 4.12], [3.379, 6.235, 0.649], [6.529, 5.101, 7.168], [0.461, 1.021, 7.847], [7.861, 4.357, 1.542], [10.254, 2.263, 5.04], [2.764, 2.146, 1.007], [10.421, 7.289, 0.463], [4.452, 7.068, 3.0], [4.157, 0.462, 5.642], [1.253, 9.596, 10.301], [9.219, 8.015, 5.408], [2.728, 8.746, 1.682], [2.722, 2.336, 8.514], [1.513, 10.712, 5.528], [0.833, 0.174, 1.949], [1.774, 4.487, 1.764], [10.778, 9.317, 3.698], [7.747, 0.642, 7.657], [9.666, 10.653, 5.791], [5.213, 2.859, 6.336], [6.07, 2.926, 10.039], [10.158, 4.842, 4.163], [4.509, 10.252, 0.18], [6.169, 6.744, 0.957], [9.218, 0.666, 3.057], [2.246, 5.217, 4.415], [2.285, 8.169, 4.804], [0.662, 6.966, 6.406], [9.23, 10.442, 9.823], [6.021, 9.13, 2.332], [6.691, 7.479, 7.539], [4.377, 7.808, 6.5], [0.374, 4.696, 9.686], [6.683, 9.099, 9.459], [3.843, 4.959, 9.064], [8.361, 6.768, 2.858], [0.219, 9.253, 7.899], [7.937, 1.643, 0.824], [3.604, 0.306, 2.88], [9.013, 5.505, 6.793], [2.554, 2.626, 5.943], [7.793, 5.386, 9.673], [0.844, 6.952, 2.669], [7.169, 4.57, 4.431], [7.775, 2.526, 5.993], [10.386, 2.767, 1.551], [4.349, 5.354, 6.008], [0.477, 1.25, 10.357]], "Zr": [[7.901, 3.554, 10.435], [9.713, 0.697, 0.914], [3.664, 3.846, 7.352], [4.73, 8.222, 1.014], [2.832, 0.058, 1.094], [2.631, 6.153, 2.608], [10.754, 5.806, 8.01], [5.022, 8.924, 8.165], [8.728, 6.116, 4.835], [0.266, 0.647, 4.001], [9.418, 1.722, 6.909], [6.231, 0.883, 6.191], [2.671, 6.57, 5.94], [0.62, 2.804, 9.078], [0.429, 8.867, 5.629], [6.27, 5.94, 2.849], [0.495, 8.676, 1.648], [2.707, 0.689, 7.026], [0.881, 3.771, 5.28]]}}, "structure_relaxed_by_dft": {"cubic_cell_side_angstrom": 10.762, "positions_angstrom": {"Al": [[1.348, 2.815, 1.881], [0.113, 10.597, 9.193], [7.76, 6.044, 8.025], [5.707, 6.55, 6.271], [1.639, 8.661, 8.802], [6.657, 3.851, 5.984], [3.146, 6.405, 9.694]], "La": [[8.085, 2.659, 3.275], [4.048, 2.308, 3.934], [6.527, 0.546, 9.928], [4.398, 9.28, 4.192], [10.206, 5.296, 1.612], [8.168, 7.751, 0.059], [4.259, 3.904, 0.397], [8.43, 9.168, 7.469], [8.078, 9.348, 3.647]], "O": [[1.926, 4.902, 7.004], [1.72, 6.933, 8.845], [10.701, 3.556, 7.195], [4.159, 7.831, 9.61], [6.579, 9.747, 5.643], [2.861, 9.555, 7.904], [9.214, 7.123, 8.593], [5.008, 4.269, 2.569], [9.255, 9.437, 1.445], [1.516, 2.39, 3.586], [6.559, 6.94, 4.74], [5.056, 0.201, 7.951], [9.21, 2.595, 9.081], [6.248, 1.398, 4.095], [3.36, 6.242, 0.658], [6.498, 5.088, 7.164], [0.487, 1.019, 7.839], [7.89, 4.358, 1.534], [10.239, 2.255, 5.058], [2.772, 2.16, 1.024], [10.396, 7.294, 0.433], [4.455, 7.033, 2.988], [4.155, 0.453, 5.596], [1.28, 9.568, 10.285], [9.199, 7.998, 5.414], [2.709, 8.691, 1.7], [2.735, 2.338, 8.51], [1.533, 10.666, 5.511], [0.822, 0.159, 1.948], [1.783, 4.514, 1.774], [10.729, 9.299, 3.696], [7.696, 0.655, 7.673], [9.644, 10.629, 5.815], [5.215, 2.851, 6.302], [6.056, 2.932, 10.016], [10.143, 4.817, 4.145], [4.454, 10.215, 0.126], [6.122, 6.684, 0.924], [9.204, 0.674, 3.054], [2.253, 5.205, 4.388], [2.279, 8.105, 4.714], [0.677, 6.969, 6.417], [9.22, 10.425, 9.797], [6.019, 9.087, 2.271], [6.66, 7.462, 7.532], [4.367, 7.802, 6.459], [0.343, 4.673, 9.704], [6.636, 9.078, 9.448], [3.82, 4.946, 9.05], [8.344, 6.765, 2.829], [0.208, 9.225, 7.902], [7.903, 1.636, 0.832], [3.59, 0.288, 2.83], [8.976, 5.48, 6.77], [2.566, 2.614, 5.941], [7.776, 5.371, 9.656], [0.763, 6.954, 2.688], [7.168, 4.57, 4.435], [7.766, 2.517, 5.983], [10.38, 2.759, 1.526], [4.35, 5.346, 5.987], [0.524, 1.225, 10.343]], "Zr": [[7.901, 3.541, 10.407], [9.686, 0.705, 0.906], [3.679, 3.848, 7.328], [4.695, 8.183, 0.978], [2.783, 0.067, 1.041], [2.582, 6.228, 2.622], [10.719, 5.777, 7.999], [4.99, 8.907, 8.134], [8.725, 6.108, 4.809], [0.269, 0.648, 4.01], [9.396, 1.724, 6.926], [6.211, 0.879, 6.173], [2.672, 6.557, 5.912], [0.672, 2.793, 9.073], [0.422, 8.846, 5.617], [6.266, 5.915, 2.832], [0.464, 8.667, 1.651], [2.731, 0.69, 7.018], [0.893, 3.764, 5.262]]}}, "run_times": ["melt and quench on the learned potential PET-MAD-S 1.6 (with VASP's single points, to correct its pressure), 6 runs (97 atoms): 8,035 to 8,326 s each on 4 vCPUs (AMD EPYC).", "r²SCAN+rVV10 relaxation in VASP, 6 runs (97 atoms): 254 to 1,280 s each on 16 vCPUs (AMD EPYC, Intel Xeon).", "r²SCAN response to a field in VASP, 4 runs (97 atoms): 1,460 to 4,452 s each on 16 vCPUs (AMD EPYC, Intel Xeon).", "r²SCAN+rVV10 force constants in VASP, 4 runs (97 atoms): 611 to 1,697 s each on 16 vCPUs (AMD EPYC, Intel Xeon).", "r²SCAN+rVV10 elastic constants in VASP, 6 runs (97 atoms): 1,027 to 2,046 s each on 16 vCPUs (AMD EPYC, Intel Xeon).", "HSE06 levels in VASP, 4 runs (97 atoms): 192 to 453 s each on 16 vCPUs (AMD EPYC, Intel Xeon).", "r²SCAN optical spectrum in VASP, 4 runs (97 atoms): 702 to 1,482 s each on 16 vCPUs (AMD EPYC)."]}